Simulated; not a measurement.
{"material": "Fm-3m TaC(100) on P6₃/mmc Nb₂AlC(0001)", "family": "joints between two conductors", "design": {"substrate": "Nb2AlC", "film": "TaC", "fit": 1}, "method": "One abrupt interface between two stoichiometric slabs in vacuum, at 0 K, with the film strained to the substrate. Indices are on the axes of each space group's standard setting. Each crystal was relaxed beforehand in r²SCAN+rVV10 in VASP. The learned potential PET-MAD ranked its faces and endings, and with D3 chose the arrangement, and but for magnetic metals and some other magnets set the film's thinning and inner displacements and each slab's far face, which DFT holds as they are. r²SCAN+rVV10 in our DFT code (PAW, 480 eV, dipole correction) relaxed up to 6 Å on each side of the interface, and the same atoms of each slab alone, for up to three pairs of endings. The values are those of the pair with the highest work of separation less the cost of its two cuts, which is the potential's less what the bare slabs gain in DFT.", "check_against_measurements": {"summary": "The works were compared with published values for 30 pairs. The 6 pairs of solid elements, whose values rest on estimated surface energies, were 0.27 J/m² off (root mean square), but the 24 of a metal on a carbide, nitride or boride, mostly measured as liquid drops and then raised by 28% (the median by which the solid metals' calculated surface energies exceed their liquids' measured surface tensions), were 1.3 J/m² too high on average, and their differences hardly beat predicting none (1.15 against 1.26 J/m²). The work functions of 41 faces, nearly all of elements, were 0.31 eV off, and 0.11 eV too low on average. Works between other compounds, and the distance, are unchecked. About a fifth of the library was added after this comparison: most of its magnets, ordered alloys and semimetals, every crystal of over 24 atoms, and those with Pr, Nd or a noble gas.", "properties": {"work of separation": {"bar": "missed, with an error in a change of 1.18 J/m², against a bar of 0.45 and 1.44 for predicting no change", "least_change_taken_as_resolved": "1.45 J/m²"}, "contact potential": {"bar": "missed, with an error in a change of 0.41 eV, against a bar of 0.30 and 0.82 for predicting no change", "least_change_taken_as_resolved": "0.45 eV"}}}, "warnings": ["Nothing tests how far the two crystals would react in time, or whether this interface could be grown. Other faces, endings or oxygen contents can give very different values."], "substrate": {"formula": "Nb2AlC", "space_group": "P6_3/mmc", "lattice_lengths_A": [3.097, 3.097, 13.922], "face": "(0001)", "cells_in_the_ending": 1, "outer_planes_before_relaxing": "Nb, C at 1.3 Å, Nb at 2.5 Å", "on_the_relaxed_bare_face": "each element's outermost atom lies at a depth of 0.0 Å for Nb, 1.2 Å for C and 4.7 Å for Al", "bare_work_function_eV": 4.81}, "film": {"formula": "TaC", "space_group": "Fm-3m", "lattice_lengths_A": [4.455, 4.455, 4.455], "face": "(100)", "cells_in_the_ending": 1, "outer_planes_before_relaxing": "TaC, TaC at 2.2 Å", "on_the_relaxed_bare_face": "each element's outermost atom lies at a depth of 0.0 Å for C and 0.2 Å for Ta", "note": "The lattice lengths are the unstrained crystal's, and the bare levels the strained film's.", "bare_work_function_eV": 3.66}, "fit": "5 cells of TaC(100) on 6 of Nb₂AlC(0001), with [011] along [11-20], in 49.8 Å² and 108 atoms; the film is strained by +2.1% and −1.7% in the plane and +0.1% along its normal", "values": {"work_of_separation_J_per_m2": 4.07, "shortest_distance_across_A": 2.26, "contact_potential_eV": -1.15}, "standard_errors": {}, "definitions": {"work_of_separation_J_per_m2": "The energy to part the interface into two relaxed slabs, with the film still strained.", "shortest_distance_across_A": "The shortest distance between an atom of the substrate and one of the film.", "contact_potential_eV": "The film's work function less the substrate's, on the bare faces that join."}, "search": ["the learned potential PET-MAD, with D3's dispersion, relaxed 32 placings of 2 pairs of endings, and has a work of separation of 4.44 J/m² for this one", "Nb₂AlC ends, before relaxing and in one cell of its face, in Nb, C at 1.3 Å, Nb at 2.5 Å", "TaC ends, before relaxing and in one cell of its face, in TaC, TaC at 2.2 Å"], "other_endings": [], "bonding": "shortest distance across 2.26 Å (C–Nb, the film's atom first); contacts within 1.17 times their covalent radii and 0.7 Å of both atoms' shortest: C–Nb 20.1 per nm² at 2.26–2.54 Å, Ta–Nb 12.0 per nm² at 2.69–2.91 Å", "structure": {"cell_A": [[3.097, 0.0, 0.0], [0.0, 16.09, 0.0], [0.0, 0.0, 38.4]], "symbols": "Al Nb C Nb Al Nb C Nb Al Nb C Nb Al Nb C Nb Al Nb C Nb Al Nb C Nb Al Nb C Nb Al Nb C Nb Al Nb C Nb Al Nb C Nb Al Nb C Nb Al Nb C Nb Ta C Ta C Ta C Ta C Ta C Ta C Ta C Ta C Ta C Ta C Ta C Ta C Ta C Ta C Ta C Ta C Ta C Ta C Ta C Ta C Ta C Ta C Ta C Ta C Ta C Ta C Ta C Ta C Ta C Ta C", "substrate_atoms": 48, "positions_from_the_learned_potential_A": [[0.0, 1.79, 6.62], [1.55, 0.89, 8.83], [3.1, 0.0, 10.07], [3.1, 1.79, 11.32], [1.55, 0.89, 13.55], [0.0, 1.79, 15.69], [0.0, 0.04, 16.85], [1.55, 0.89, 18.16], [1.55, 4.47, 6.62], [3.1, 3.57, 8.83], [1.55, 2.68, 10.07], [1.55, 4.47, 11.32], [3.1, 3.58, 13.55], [1.55, 4.5, 15.78], [1.55, 2.67, 16.86], [0.0, 3.34, 18.2], [0.0, 7.15, 6.62], [1.55, 6.26, 8.83], [3.1, 5.36, 10.07], [-0.0, 7.15, 11.32], [1.55, 6.26, 13.55], [0.0, 7.17, 15.9], [0.0, 5.29, 17.08], [1.55, 6.08, 18.38], [1.55, 9.83, 6.62], [3.1, 8.94, 8.83], [1.55, 8.05, 10.07], [1.55, 9.83, 11.32], [-0.0, 8.94, 13.55], [1.55, 9.83, 15.91], [1.55, 7.98, 17.2], [0.0, 8.93, 18.4], [0.0, 12.51, 6.62], [1.55, 11.62, 8.83], [3.1, 10.73, 10.07], [-0.0, 12.51, 11.32], [1.55, 11.62, 13.55], [0.0, 12.5, 15.84], [0.0, 10.76, 17.16], [1.55, 11.75, 18.39], [1.55, 15.19, 6.62], [3.1, 14.3, 8.83], [1.55, 13.41, 10.07], [1.55, 15.2, 11.32], [3.1, 14.3, 13.55], [1.55, 15.16, 15.71], [1.55, 13.45, 17.07], [0.0, 14.54, 18.23], [1.56, 12.15, 31.56], [0.01, 10.53, 31.78], [0.0, 13.75, 29.43], [1.55, 12.14, 29.51], [1.55, 12.14, 27.26], [0.0, 13.75, 27.26], [0.0, 13.78, 25.06], [1.55, 12.15, 25.06], [1.55, 12.13, 22.87], [0.0, 13.76, 22.86], [0.01, 13.63, 20.76], [1.55, 12.09, 20.59], [1.56, 8.93, 31.56], [0.01, 7.32, 31.78], [0.0, 10.53, 29.43], [1.55, 8.92, 29.51], [1.55, 8.92, 27.26], [0.0, 10.53, 27.26], [0.0, 10.53, 25.08], [1.55, 8.92, 25.03], [1.55, 8.93, 22.8], [0.0, 10.53, 22.9], [0.01, 10.54, 20.8], [1.55, 8.94, 20.34], [1.56, 5.71, 31.56], [0.01, 4.1, 31.78], [0.0, 7.31, 29.43], [1.55, 5.71, 29.51], [1.55, 5.71, 27.26], [0.0, 7.32, 27.26], [0.0, 7.31, 25.08], [1.55, 5.7, 25.05], [1.55, 5.72, 22.86], [0.0, 7.32, 22.89], [0.01, 7.33, 20.78], [1.55, 5.77, 20.59], [1.56, 2.49, 31.56], [0.01, 0.88, 31.78], [0.0, 4.1, 29.43], [1.55, 2.49, 29.51], [1.55, 2.49, 27.26], [0.0, 4.1, 27.26], [0.0, 4.08, 25.05], [1.55, 2.48, 24.97], [1.55, 2.47, 22.71], [0.0, 4.1, 22.85], [0.01, 4.22, 20.74], [1.55, 2.54, 20.05], [1.56, 15.36, 31.56], [0.01, 13.75, 31.78], [0.0, 0.88, 29.43], [1.55, 15.36, 29.51], [1.55, 15.36, 27.26], [0.0, 0.88, 27.26], [0.0, 0.88, 25.0], [1.55, 15.37, 24.97], [1.55, 15.38, 22.72], [0.0, 0.88, 22.74], [0.0, 0.88, 20.57], [1.55, 15.31, 20.0]], "relaxed_positions_A": [[0.0, 1.79, 6.62], [1.55, 0.89, 8.83], [3.1, 0.0, 10.07], [3.1, 1.79, 11.32], [1.55, 0.89, 13.55], [0.0, 1.79, 15.68], [0.0, 0.04, 16.87], [1.55, 0.89, 18.17], [1.55, 4.47, 6.62], [3.1, 3.57, 8.83], [1.55, 2.68, 10.07], [1.55, 4.47, 11.32], [3.1, 3.58, 13.55], [1.55, 4.48, 15.78], [1.55, 2.66, 16.88], [0.0, 3.35, 18.21], [0.0, 7.15, 6.62], [1.55, 6.26, 8.83], [3.1, 5.36, 10.07], [0.0, 7.15, 11.32], [1.55, 6.26, 13.55], [0.0, 7.15, 15.91], [0.0, 5.3, 17.08], [1.55, 6.07, 18.4], [1.55, 9.83, 6.62], [3.1, 8.94, 8.83], [1.55, 8.05, 10.07], [1.55, 9.83, 11.32], [0.0, 8.94, 13.55], [1.55, 9.85, 15.92], [1.55, 7.98, 17.18], [0.0, 8.93, 18.39], [0.0, 12.51, 6.62], [1.55, 11.62, 8.83], [3.1, 10.73, 10.07], [0.0, 12.51, 11.32], [1.55, 11.62, 13.55], [0.0, 12.53, 15.85], [0.0, 10.78, 17.14], [1.55, 11.75, 18.4], [1.55, 15.19, 6.62], [3.1, 14.3, 8.83], [1.55, 13.41, 10.07], [1.55, 15.2, 11.32], [3.1, 14.3, 13.55], [1.55, 15.18, 15.71], [1.55, 13.46, 17.07], [0.0, 14.55, 18.24], [1.55, 12.14, 31.6], [0.01, 10.53, 31.82], [0.0, 13.75, 29.47], [1.55, 12.14, 29.55], [1.55, 12.14, 27.3], [0.0, 13.75, 27.3], [0.0, 13.76, 25.05], [1.55, 12.14, 25.11], [1.55, 12.13, 22.91], [0.0, 13.75, 22.87], [0.0, 13.61, 20.77], [1.55, 12.06, 20.63], [1.55, 8.92, 31.6], [0.01, 7.31, 31.82], [0.0, 10.53, 29.47], [1.55, 8.92, 29.55], [1.55, 8.92, 27.3], [0.0, 10.53, 27.3], [0.0, 10.53, 25.08], [1.55, 8.92, 25.09], [1.55, 8.92, 22.88], [0.0, 10.52, 22.92], [0.0, 10.52, 20.83], [1.55, 8.93, 20.34], [1.55, 5.7, 31.6], [0.01, 4.09, 31.82], [0.0, 7.31, 29.47], [1.55, 5.7, 29.55], [1.55, 5.7, 27.3], [0.0, 7.31, 27.3], [0.0, 7.3, 25.08], [1.55, 5.7, 25.11], [1.55, 5.71, 22.9], [0.0, 7.32, 22.91], [0.0, 7.32, 20.8], [1.55, 5.77, 20.64], [1.55, 2.49, 31.6], [0.01, 0.88, 31.82], [0.0, 4.09, 29.47], [1.55, 2.48, 29.55], [1.55, 2.48, 27.3], [0.0, 4.09, 27.3], [0.0, 4.09, 25.05], [1.55, 2.47, 25.04], [1.55, 2.47, 22.81], [0.0, 4.09, 22.88], [0.0, 4.22, 20.78], [1.55, 2.56, 20.06], [1.55, 15.36, 31.6], [0.01, 13.75, 31.82], [0.0, 0.87, 29.47], [1.55, 15.36, 29.55], [1.55, 15.36, 27.3], [0.0, 0.87, 27.3], [0.0, 0.87, 25.0], [1.55, 15.36, 25.04], [1.55, 15.38, 22.81], [0.0, 0.88, 22.78], [0.0, 0.87, 20.61], [1.55, 15.29, 19.96]], "largest_force_eV_per_A": 0.064}, "run_times": ["structure search with the learned potential PET-MAD and D3 (108 atoms): 173 s on 16 vCPUs (AMD EPYC).", "r²SCAN+rVV10 relaxation of a slab in our DFT code, 3 runs (48 to 108 atoms): 77 to 506 s each on 16 vCPUs (Intel Xeon).", "r²SCAN+rVV10 single point of a slab in our DFT code, 3 runs (48 to 108 atoms): 24 to 258 s each on 16 vCPUs (AMD EPYC, Intel Xeon)."]}